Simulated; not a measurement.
{"formula": "Tl2AgAlF6", "space_group": "Fm-3m", "property": "refractive index and optical absorption", "method": {"name": "r²SCAN by independent particles, moved to HSE06's gap, without excitons, local fields, phonons or spin–orbit coupling", "program": "dft", "known_error": "In our tests on 54 crystals with direct gaps over 1.2 eV, it missed the refractive index measured below the gap by 3% on average, while Abbe numbers were about a quarter too high, and absorption near the edge was often only half the measured."}, "notes": ["If p, d or f levels of Tl form a band edge, spin–orbit coupling mixes them, which can brighten a weak or forbidden transition, though not one that parity forbids.", "The onsets share the error of HSE06's gap. In our tests on ten halides of Tl or Pb, HSE06 without spin–orbit coupling missed the measured gap by 0.3 eV on average, either way.", "In our tests on five halides of Tl or Pb, HSE06's gap with the coupling was 0.4 to 1.0 eV narrower than the measured one.", "The remaining notes are on the crystal's structure and ground state.", "r²SCAN puts Cu's and Ag's filled d levels too high, so such a compound's gap is typically 1 to 2 eV too narrow, and can close.", "With spin–orbit coupling a gap in r²SCAN is usually too narrow, so it needn't be nearer the real one than the gap without."], "caution": "Some of these results are doubtful; see the notes after them.", "values": {"refractive_index_at_long_wavelengths": 1.73, "electronic_permittivity": 3.0, "refractive_index_at_589_nm": 1.76, "abbe_number": 42, "onset_of_direct_absorption_at_1_per_μm_eV": 5.4, "onset_above_band_gap_eV": 0.48, "onset_of_direct_absorption_at_10_per_μm_eV": 6.02, "direct_absorption_at_589_nm_per_μm": 0, "efficiency_of_an_ideal_solar_cell_0.5_μm_thick_by_direct_absorption_percent": 0.0}, "structure": {"cell": {"a": 8.486}, "sites": [["Tl", "8c", 0.25, 0.25, 0.25], ["Ag", "4a", 0, 0, 0], ["Al", "4b", 0.5, 0.5, 0.5], ["F", "24e", 0.2861, 0, 0]], "relaxed_in": "r²SCAN", "starting_structure": "a calculated one from the Open Quantum Materials Database"}, "ground_state": {"method": "r²SCAN", "program": "dft", "energy_above_hull_meV_per_atom": 0, "magnetic_order": "none"}, "notes_on_the_results": {"notes": ["Every transition is moved up by 1.40 eV, which makes the least direct gap 4.91 eV, as in HSE06. That is also its band gap.", "The transition across r²SCAN's least direct gap, at X, is forbidden or nearly so: its Kane energy 2|p|²/m is under 0.01 eV. The first transition at that point whose mean Kane energy is 1 eV or more lies 0.99 eV higher.", "Direct absorption that is under 1 per μm, but can still matter in a thick piece, begins at the least direct gap of 4.91 eV.", "Up to 12 eV, the mean ε₂, smoothed by 0.1 eV, has peaks of 3.6 at 8.0 eV and 4.9 at 9.9 eV.", "Spin–orbit coupling, which is left out, narrows the least direct gap by 0.22 eV, and may move the onsets by as much."]}, "run_times": {"this_property": ["HSE06 single point with band energies (10 atoms, 3×3×3 k-mesh, bands at 3 k-points): 8 s on 16 vCPUs (AMD EPYC).", "r²SCAN single point with independent-particle optics (10 atoms, 5×5×5 k-mesh, 78 bands, k·p interpolation between the k-points): 24 s on 4 vCPUs (Intel Xeon).", "r²SCAN single point with independent-particle optics (10 atoms, 5×5×5 k-mesh, 1 k-point for the optics, 19 empty bands): 6 s on 4 vCPUs (Intel Xeon).", "Together these used 4.1 vCPU-minutes."]}}